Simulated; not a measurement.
{"formula": "NaTiO2", "space_group": "C2/m", "property": "orbital make-up of the electronic states", "method": {"name": "r²SCAN+U (U = 1.4 eV on Ti), with Löwdin's projections of the states", "program": "our DFT code", "known_error": "In our tests on eleven compounds of Cr to Ni, VASP's U, which acts on other orbitals than our DFT code's, gave the d states 1 to 9 points more of the valence edge, in one made the lowest empty state another band's, and moved the d states' centre up by up to 0.4 eV and the anion's p down by up to 0.6 in the five where those were compared, while another choice of orbitals often changes a share by 10 to 60% of itself."}, "notes": ["Our DFT code projects the states on free atoms' orbitals, made orthogonal by Löwdin's method, and our own script averages over energy, so counts and shares are approximate.", "A shell's centre is the mean energy of the middle 80% of its filled states, over all its element's atoms, and its marks are the means around their 10% and 90% points. Its count includes its share of the bonds, so a formally empty shell has one too.", "What a shell has below the lowest energy that is counted, as in the 2s bands of N, O and F, is left out, so its count can be short.", "Energies are from the valence-band top, and states are counted down to −12 eV. A shell may have gaps between its marks, so its centre is a mean and needn't be a level. Weight in a distant band can pull a mark far out, and the centre too.", "The U lowers the filled states of the shell that it acts on and raises the empty ones, so these figures depend on its size.", "The shares of the highest filled and the lowest empty state are means over any states that are degenerate with them. Those within 0.3 eV can differ, since a flatter band nearby can outweigh that state.", "The rest of the states lies in shells that aren't named, such as most elements' outer s, or in no orbital, as between the atoms. Most metals' empty p shells aren't projected on, so their neighbours' counts and shares take in part of that weight.", "The remaining notes are on the crystal's structure and ground state.", "r²SCAN+U can choose the wrong magnetic order, or give one to a crystal that really has none.", "A U can give moments to a compound with one d electron that really has none, as it does the metal SrVO₃, and VO₂, whose ions really pair.", "With a U, an order of the d orbitals can distort a crystal far more than it really does."], "caution": "The crystal's structure or ground state is in some doubt; see the notes after the results.", "values": {"filled_shells": {"Ti 3d": {"electrons_per_atom": 2.2, "centre_eV": -3.36, "lower_mark_eV": -6.2, "upper_mark_eV": -0.1}, "O 2p": {"electrons_per_atom": 5.1, "centre_eV": -4.79, "lower_mark_eV": -6.2, "upper_mark_eV": -3.5}}, "shares_within_0.3_eV_of_the_valence_band_top_percent": {"Ti 3d": 84, "O 2p": 15, "the rest": 2}, "shares_within_0.3_eV_of_the_conduction_band_bottom_percent": {"Ti 3d": 83, "O 2p": 12, "the rest": 5}, "shares_of_the_highest_filled_state_percent": {"Ti 3d": 81, "O 2p": 17, "the rest": 2}, "shares_of_the_lowest_empty_state_percent": {"Ti 3d": 81, "O 2p": 14, "the rest": 5}}, "structure": {"cell": {"a": 5.327, "b": 3.124, "c": 5.58, "beta": 107.94}, "sites": [["Na", "2a", 0, 0, 0], ["Ti", "2d", 0, 0.5, 0.5], ["O", "4i", 0.2399, 0, 0.7001]], "relaxed_in": "r²SCAN+U (U = 1.4 eV on Ti)", "starting_structure": "a calculated one from the Materials Project"}, "ground_state": {"method": "r²SCAN+U", "program": "our DFT code", "energy_above_hull_meV_per_atom": 0, "magnetic_order": "antiferromagnetic"}, "notes_on_the_results": {"notes": ["The remaining notes are on the crystal's structure and ground state.", "The crystal's structure is within 0.1 Å of space group R-3m.", "The crystal's relaxation began in space group R-3m with 4 atoms in the primitive cell, and didn't keep that symmetry.", "The electrons with a U may settle in several states, and this is the lowest that a search found in this cell."]}, "run_times": {"this_property": ["Our DFT code, r²SCAN+U single point with density of states (16 atoms, 320 k-points, 3,564-point k-mesh for the density of states, spin-polarised): 2.3 min on 16 vCPUs (Intel Xeon)."]}}